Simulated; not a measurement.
{"formula": "ScAuZn3", "space_group": "Imm2", "property": "plasma frequency and Fermi velocity", "method": {"name": "r²SCAN", "program": "The DFT code and BoltzTraP2 26.3.1", "known_error": "In our tests on 28 metals, its plasma frequencies missed the measured ones by 13% in the median and were mostly too high, most of all in the magnets Fe and FeSn, at 1.7 and 2.6 times the measured."}, "notes": ["BoltzTraP2 interpolated the bands from 390 irreducible k-points. The sums over the Fermi surface are at 300 K, without spin–orbit coupling. The plasma frequency is Drude's, unscreened. All electrons are taken to have one mean free path λ, which isn't calculated. Correlations that make electrons heavier are left out."], "structure": {"cell": {"a": 4.438, "b": 6.097, "c": 6.093}, "sites": [["Sc", "2a", 0, 0, 0], ["Au", "2b", 0, 0.5, 0.2014], ["Zn", "2b", 0, 0.5, 0.793], ["Zn", "4d", 0, 0.197, 0.502]], "relaxed_in": "r²SCAN", "starting_structure": "a calculated one from the Alexandria database"}, "values": {"plasma_frequency_eV": 5.34, "rms_fermi_velocity_1e5_m_per_s": 7.21, "resistivity_times_mean_free_path_1e-16_ohm_m2": 12.9, "lowest_plasma_frequency_eV": 4.93, "highest_plasma_frequency_eV": 5.78, "resistivity_times_mean_free_path_along_best_axis_1e-16_ohm_m2": 11.1, "resistivity_times_mean_free_path_along_worst_axis_1e-16_ohm_m2": 15.2}, "ground_state": {"method": "r²SCAN", "program": "dft", "energy_above_hull_meV_per_atom": 68, "magnetic_order": "none"}, "notes_on_the_results": {"notes": ["The plasma frequency is 5.78 eV along a, 5.27 along c and 4.93 along b, with a root mean square of 5.34. On their own k-mesh, these sums have 0.35 states per eV and atom at the Fermi level.", "The resistivity times λ is 11.1 × 10⁻¹⁶ Ω m² along a, 13.0 along c and 15.2 along b, with a harmonic mean of 12.9."]}, "run_times": {"this_property": ["r²SCAN single point with band energies, 3 runs (5 atoms, 9×9×9 k-mesh): from 19 s (bands at 145 k-points) to 24 s (bands at 320 k-points) on 4 vCPUs (AMD EPYC), summing to 67 s.", "BoltzTraP2, band interpolation and Boltzmann transport, 2 runs (5 atoms, 3 bands): 8 s (145 irreducible k-points) and 9 s (390 irreducible k-points) on 4 vCPUs (AMD EPYC).", "Together these used 5.6 vCPU-minutes."]}}